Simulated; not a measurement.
{"formula": "ScIn(BO3)2", "space_group": "R-3", "property": "point defect", "of": {"defect": "interstitial H"}, "method": {"name": "r²SCAN supercell at one k-point, searched from several starting structures in PBEsol, corrected for its size, and set against HSE06's band edges", "program": "VASP 6.6.1, with our DFT code for the band edges and the permittivity, and pydefect 0.10.1 for the correction", "known_error": "Hydrogen's levels were 0.07 eV from measured ones on average in eight semiconductors, though in wide gaps it came out deep where a shallow state is also seen; formation energies were 0.5 eV off for Schottky and Frenkel pairs, nearly all in halides, and a like calculation of neutral oxygen vacancies was 0.8 eV off."}, "notes": ["Charges from +1 to −1 were calculated, in a supercell of 80 atoms whose images lie 9.6 Å apart. There, at one mean-value k-point, away from Γ, VASP relaxed eight defect structures with PBEsol, and then, with r²SCAN, the best at each charge that the defect held. A relaxation stops, often at its first step in the second functional, once it is predicted to gain under 4 meV more in the first or 8 meV in the second, and that gain is counted. One that runs out of steps may have up to 50 meV left. The size correction (after Kumagai and Oba) uses a static permittivity of 10.4 to 10.9 by axis.", "Only its likeliest places were calculated, so a lower one may have been missed. Only the nearest neighbours are listed, so longer bonds may be left out. HSE06 often makes so wide a gap too narrow, by a few tenths of an eV or, in the widest, by over 2 eV, so levels may lie further from one edge or both than is given, and one just inside the true gap may be missed. The edges' error also passes into the formation energies of charged states, and of those with a shallow or localised carrier.", "The remaining notes are on the crystal's structure and ground state.", "The gap in r²SCAN is typically 20 to 30% too narrow, by our tests."], "caution": "Some of these results are doubtful; see the notes after them.", "structure": {"cell": {"a": 4.804, "c": 15.387}, "sites": [["Sc", "3a", 0, 0, 0], ["In", "3b", 0, 0, 0.5], ["B", "6c", 0, 0, 0.2503], ["O", "18f", 0.0084, 0.2907, 0.7493]], "relaxed_in": "r²SCAN", "starting_structure": "a calculated one, made by putting other elements into a structure from the Materials Project or the Crystallography Open Database and relaxing it with the learned potential PET-OMat"}, "values": {"host_band_gap_eV": 5.97, "stable_charges": [1, -1], "transition_levels": [{"charges": "+1/-1", "above_valence_band_eV": 4.06, "below_conduction_band_eV": 1.91}], "formation_energy_with_fermi_level_at_valence_band_top_eV": {"+1": -1.72, "-1": 6.41}, "formation_energy_with_fermi_level_in_mid_gap_eV": 1.27, "growth_for_these_energies": {"favours_the_defect": "most", "chemical_potentials_from_elements_at_0_K_eV": {"H": -0.71}, "in_equilibrium_with": ["H₂ gas at 1000 K and 1 bar"]}}, "ground_state": {"method": "r²SCAN", "program": "our DFT code", "energy_above_hull_meV_per_atom": 0, "magnetic_order": "none"}, "notes_on_the_results": {"notes": ["Aligned by the mean electrostatic potential, HSE06's valence-band top lies 0.82 eV below r²SCAN's, and its conduction-band bottom 0.31 eV above r²SCAN's, whose gap is 4.85 eV with the supercell's settings. Unless it is said below, a deep level stays put while those edges move, so its depth changes by that edge's shift.", "The level (+1/−1) takes more than one electron at once (negative U), and there the charge 0 lies 0.79 eV higher with its electron self-trapped (and its self-interaction taken out).", "At a charge of +1, it has 1 O at 1.06 Å. At a charge of −1, it has 1 B at 1.20 Å.", "These further numbers aren't settled. The distortion that traps the electron costs 1.38 eV, so that its light would peak at 3.47 eV.", "With the Fermi level at the valence-band top, the formation energy is 3.14 eV at a charge of 0. By these runs that charge is never stable.", "H₂ is taken as no richer than at 1000 K and 1 bar, and all else is at 0 K. Steam and hydrogen's other gaseous compounds are counted only as solids at 0 K, so in a crystal that hydrogen reduces easily the true formation energy is higher. With the Fermi level less than 1.72 eV above the valence-band top its energy is below zero, so it would form until it had pushed the Fermi level back."]}, "run_times": {"this_property": ["Our DFT code, r²SCAN single point (10 atoms, 100 k-points): 7 s on 4 vCPUs (Intel Xeon Platinum 8488C).", "Our DFT code, HSE06 single point with band energies (10 atoms, 4×4×4 k-mesh, bands at 1 k-point): 16 s on 16 vCPUs (AMD EPYC).", "Our DFT code, r²SCAN single point with band energies (10 atoms, 196 k-points, bands at 4 k-points): 6 s on 4 vCPUs (Intel Xeon).", "Our DFT code, r²SCAN DFPT Γ-point phonons, permittivity and Born charges with their ground state (10 atoms, 100 k-points, further k-points of its own for the field's response): 15 s on 16 vCPUs (AMD EPYC).", "pydefect, finite-size charge corrections, 16 runs: 2 to 3 s each on 4 vCPUs (AMD EPYC), summing to 42 s.", "Its runs, timed or not, include those on the perfect crystal, and any on an element, but not those behind its hull of competing phases."]}}